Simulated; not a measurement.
{"formula": "Rb2NaFeF6", "space_group": "Fm-3m", "property": "electric field gradients and quadrupole couplings", "method": {"name": "r²SCAN+U (U = 2.5 eV on Fe)", "program": "dft", "known_error": "In our tests on 74 crystals, none a known magnet or with a U, 83 quadrupole couplings lay typically 10% from the measured ones, but small ones can be far off, and in four salts with nearly degenerate d orbitals Fe's Mössbauer splittings were mostly 1.6 to 3 times too large."}, "notes": ["The gradients are for atoms at rest. Vzz is the tensor's principal value of largest size.", "The gradients are those of the magnetic state, whose order, uneven filling of the orbitals or slight distortion can give a site a gradient or an asymmetry that the structure's symmetry forbids. Where it makes a site's atoms differ, the largest is given.", "The remaining notes are on the crystal's structure and ground state.", "In our tests on five chlorides and bromides, the gap in r²SCAN with a U was up to 1.5 eV too narrow. We have tested no fluoride, whose gap may be several eV too narrow.", "r²SCAN+U can choose the wrong magnetic order, or give one to a crystal that really has none."], "structure": {"cell": {"a": 8.444}, "sites": [["Rb", "8c", 0.25, 0.25, 0.25], ["Na", "4a", 0, 0, 0], ["Fe", "4b", 0.5, 0.5, 0.5], ["F", "24e", 0.2694, 0, 0]], "relaxed_in": "r²SCAN+U (U = 2.5 eV on Fe)", "starting_structure": "a measured one from the Crystallography Open Database"}, "values": {"sites": {"Rb": {"Vzz_1e21_V_per_m2": 0.0}, "Na": {"Vzz_1e21_V_per_m2": 0.0}, "Fe": {"Vzz_1e21_V_per_m2": 0.0}, "F": {"Vzz_1e21_V_per_m2": 6.24, "asymmetry": 0.0, "Vzz_axis": "along ⟨100⟩ (towards a neighbouring Fe)"}}}, "ground_state": {"method": "r²SCAN+U", "program": "dft", "energy_above_hull_meV_per_atom": 0, "magnetic_order": "antiferromagnetic"}, "notes_on_the_results": {"notes": ["Among the atoms of F, Vzz lies along 3 different directions.", "By Löwdin's projections, F's p orbital along the axis of Vzz holds 1.87 electrons, and the two across it 1.95 each on average. These counts move charge from anions to cations, so they compare only between sites with like neighbours, and to about 0.03 electron. In our tests an imbalance of under 0.2 electron followed the gradient poorly."]}, "run_times": {"this_property": ["r²SCAN+U single point with electric field gradients (20 atoms, 216 k-points, spin-polarised): 17 s on 16 vCPUs (AMD EPYC).", "r²SCAN+U single point (20 atoms, 216 k-points, spin-polarised): 21 s on 16 vCPUs (AMD EPYC).", "Together these used 10 vCPU-minutes."]}}